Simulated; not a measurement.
{"formula": "MgFeTeO6", "space_group": "P312", "property": "phonon spectrum", "method": {"name": "harmonic phonons by finite displacements in r²SCAN+U", "program": "The DFT code for the forces and phonopy 4.13 for the dynamical matrices, with our own scripts for the force constants, their interpolation and the sums", "known_error": "In our tests of r²SCAN on magnetic insulators, mostly with a U, the highest optical frequency at Γ, without any longitudinal shift, was typically 1% from the measured one and at worst 35% (17 crystals), and the entropy, which lacks the spins' part, up to 22% too low (4). Those tests had phonopy's usual interpolation, and not this one, which hasn't been tested against measurement. It's least sure for the softest sound waves, which it can make too stiff or too soft, and so for the displacements, above all in layers, chains or molecules."}, "notes": ["The force constants are from frozen waves at 6 distinct wavevectors, on a superlattice that is at least 9 Å across.", "Its magnetic state has less symmetry than its space group, as has any distortion that comes with it, which can split modes, and where it makes two kinds of one named point, the softer is listed.", "The LO–TO splitting is from Born charges and ε∞ found by perturbation theory with PBEsol+U, on the crystal as relaxed in PBEsol+U, with a U of 3.5 eV on Fe, so the longitudinal modes and the highest frequency are less sure than the rest.", "The optical frequencies at Γ are without the shift of the longitudinal modes.", "On a superlattice under 10 Å across the displacements may be off by 5% or more, since it has few of the long waves on which they rest.", "The sums over the modes are given whether or not the crystal survives to each temperature, and leave out anharmonicity, thermal expansion and the spins' part.", "An instability between the calculated wavevectors could be missed, as could a weak one to a uniform strain.", "The Debye temperature is that of a Debye spectrum with the same mean frequency, and can lie far from the usual one, which rests on the sound waves.", "The values leave out spin–orbit coupling.", "The remaining notes are on the crystal's structure and ground state.", "In our tests on oxides, the gap in r²SCAN with a U missed measured ones by 0.5 eV on average, and was about as often too wide as too narrow.", "r²SCAN+U can choose the wrong magnetic order, or give one to a crystal that really has none."], "caution": "The crystal's structure or ground state is in some doubt; see the notes after the results.", "values": {"has_imaginary_modes": false, "highest_frequency_cm-1": 748, "optical_frequencies_at_gamma_cm-1": [153, 183, 230, 269, 269, 285, 288, 307, 325, 346, 368, 397, 436, 444, 448, 518, 538, 584, 589, 594, 611, 670, 706, 730], "highest_longitudinal_frequency_at_gamma_cm-1": 746, "frequencies_at_zone_boundary_cm-1": {"A": [68, 84, 134, 168, 202, 217, 245, 251, 282, 307, 308, 346, 357, 362, 375, 418, 433, 475, 528, 558, 569, 582, 583, 661, 672, 730, 733], "M": [82, 106, 142, 176, 190, 212, 254, 265, 276, 288, 304, 310, 346, 358, 388, 392, 457, 460, 564, 576, 590, 596, 601, 638, 680, 712, 748], "L": [91, 118, 154, 183, 206, 226, 246, 249, 274, 281, 299, 323, 326, 356, 398, 408, 443, 525, 548, 570, 579, 602, 604, 626, 667, 725, 728]}, "dispersion_cm-1": {"(ζ, 0, 0)": {"ζ = 0": [0, 0, 0, 153, 183, 233, 269, 275, 287, 290, 316, 333, 367, 371, 397, 444, 448, 479, 530, 576, 586, 593, 610, 630, 673, 716, 736], "ζ = 1/4*": [61, 73, 127, 151, 189, 234, 246, 269, 279, 284, 316, 332, 359, 374, 391, 428, 466, 483, 531, 578, 587, 595, 604, 639, 673, 716, 738], "ζ = 1/2": [104, 106, 139, 187, 203, 218, 238, 265, 268, 277, 299, 326, 345, 381, 395, 415, 470, 498, 529, 579, 589, 591, 604, 648, 674, 716, 741]}, "(ζ, ζ, 0)": {"ζ = 0": [0, 0, 0, 153, 183, 231, 269, 275, 286, 290, 310, 341, 365, 368, 397, 440, 448, 457, 536, 574, 589, 592, 611, 637, 680, 709, 743], "ζ = 1/3*": [105, 138, 143, 164, 177, 221, 247, 251, 273, 286, 314, 336, 343, 359, 393, 418, 453, 476, 552, 580, 589, 594, 613, 627, 677, 718, 743], "ζ = 1/2": [104, 106, 139, 187, 203, 218, 238, 265, 268, 277, 299, 326, 345, 381, 395, 415, 470, 498, 529, 579, 589, 591, 604, 648, 674, 716, 741]}, "(0, 0, ζ)": {"ζ = 0": [0, 0, 0, 153, 186, 259, 269, 274, 288, 293, 325, 330, 352, 367, 397, 444, 448, 449, 518, 544, 584, 594, 596, 649, 670, 718, 730], "ζ = 1/4*": [51, 55, 94, 160, 189, 242, 259, 264, 285, 295, 319, 339, 354, 365, 387, 430, 437, 466, 525, 549, 576, 587, 591, 655, 671, 724, 732], "ζ = 1/2": [68, 84, 134, 168, 202, 217, 245, 251, 282, 307, 308, 346, 357, 362, 375, 418, 433, 475, 528, 558, 569, 582, 583, 661, 672, 730, 733]}}, "density_of_states": {"bin_width_cm-1": 40, "percent_of_modes": [0, 1, 6, 5, 4, 6, 10, 8, 8, 6, 4, 6, 2, 4, 11, 6, 5, 2, 5]}, "mean_frequency_cm-1": 398, "mean_frequency_by_element_cm-1": {"Mg": 249, "Fe": 307, "Te": 241, "O": 464}, "debye_temperature_of_the_mean_frequency_K": 763, "widest_gap_cm-1": 22, "branch_groups": [{"branches": 25, "range_cm-1": [0, 684], "kinetic_energy_percent": {"O": 65, "Mg": 12, "Fe": 12, "Te": 11}}, {"branches": 2, "range_cm-1": [706, 748], "kinetic_energy_percent": {"O": 92}}], "zero_point_energy_meV_per_atom": 74.0, "vibrational_free_energy_meV_per_atom": {"50 K": 74, "100 K": 73, "200 K": 66, "298 K": 53, "600 K": -23, "1000 K": -178}, "vibrational_entropy_J_per_K_mol_atoms": {"50 K": 0.7, "100 K": 3.2, "200 K": 9.9, "298 K": 16.3, "600 K": 30.9, "1000 K": 42.9}, "isochoric_heat_capacity_J_per_K_mol_atoms": {"50 K": 1.8, "100 K": 6.0, "200 K": 13.7, "298 K": 18.1, "600 K": 22.8, "1000 K": 24.1}, "isochoric_specific_heat_at_298_K_J_per_g_K": 0.537, "mean_on_site_force_constant_N_per_m": {"Mg": 97, "Fe": 397, "Te": 698, "O": 232}, "rms_displacement_along_one_axis_at_298_K_Å": {"Mg": 0.085, "Fe": 0.066, "Te": 0.061, "O": 0.077}, "rms_displacement_along_one_axis_at_0_K_Å": {"Mg": 0.055, "Fe": 0.037, "Te": 0.03, "O": 0.053}, "rms_displacement_by_axis_at_298_K_Å": {"Mg": {"c": 0.082, "perpendicular to c": 0.087}, "Fe": {"c": 0.077, "perpendicular to c": 0.06}, "Te": {"c": 0.07, "perpendicular to c": 0.056}, "O": {"c": 0.079, "perpendicular to c": 0.076}}}, "structure": {"cell": {"a": 5.022, "c": 4.543}, "sites": [["Mg", "1a", 0, 0, 0], ["Fe", "1d", "1/3", "2/3", 0.5], ["Te", "1f", "2/3", "1/3", 0.5], ["O", "6l", -0.0023, 0.3539, 0.7313]], "relaxed_in": "r²SCAN+U (U = 2.5 eV on Fe)", "starting_structure": "a guess, made by putting other elements into a structure that a learned potential had relaxed, and scaling its cell"}, "ground_state": {"method": "r²SCAN+U", "program": "dft", "energy_above_hull_meV_per_atom": 101, "magnetic_order": "antiferromagnetic"}, "notes_on_the_results": {"notes": ["For the interpolation, each force constant, apart from the dipoles' part, which is summed by Ewald's method, is shared among its pair's periodic images, with weights that fall as the seventh power of their distance, and the shares are then adjusted to meet Born and Huang's conditions of rotational invariance and zero stress. That leaves the modes at the superlattice's own wavevectors as they were calculated.", "The zone's boundary is listed only where a wave doubles the cell. The softest mode there has 53% of its kinetic energy on Te, 26% on O and 22% on Fe, and moves the atoms mostly perpendicular to c.", "The forces are those of its calculated antiferromagnetic order at 0 K.", "The dispersion's lines are in the reciprocal axes of the conventional cell, and run from Γ up to the wave that doubles the primitive cell. A point with * is interpolated, which is least sure for the lowest branches, and can make a real mode imaginary, or an imaginary one real. At ζ = 0 the longitudinal modes have their shift for that direction. On a superlattice under 10 Å across, a low mode with * can be off by half or more, as one was in our test of HfVGe. The moments make some equivalent directions unlike. Each line is only one of those, and its indices don't say which.", "The remaining notes are on the crystal's structure and ground state.", "In its magnetic order, a distortion strains the crystal by up to 2.6% and shifts atoms by up to 0.07 Å, which is averaged out in the structure that is given."]}, "run_times": {"this_property": ["r²SCAN+U single point, 128 runs (spin-polarised): from 16 s (18 atoms, 288 k-points) to 2.7 min (36 atoms, 144 k-points) on 16 vCPUs, summing to 2.7 h.", "PBEsol+U single point, 4 runs (18 atoms, spin-polarised): from 11 s (30 k-points, light settings) to 15 s (45 k-points) on 4 vCPUs (Intel Xeon), summing to 52 s.", "PBEsol+U single point, 2 runs (18 atoms, spin-polarised): 12 s (240 k-points) and 25 s (180 k-points) on 16 vCPUs.", "PBEsol+U search for the lowest filling of the orbitals, 2 runs (18 atoms, 18 k-points, spin-polarised, light settings): 16 to 27 s each on 4 vCPUs (Intel Xeon).", "PBEsol+U relaxation (18 atoms, 96 k-points, spin-polarised, 8 steps): 26 s on 16 vCPUs (Intel Xeon).", "PBEsol+U single point with band energies, 3 runs (18 atoms, 180 k-points, spin-polarised): from 12 s (bands at 22 k-points) to 35 s (bands at 199 k-points) on 16 vCPUs, summing to 63 s.", "PBEsol+U DFPT permittivity and Born charges with their ground state (18 atoms, 180 k-points, further k-points of its own for the field's response, spin-polarised): 53 s on 16 vCPUs (Intel Xeon).", "phonopy, phonon spectrum and thermal properties from given force constants (9 atoms): 4 s on 4 vCPUs (AMD EPYC).", "phonopy, phonon spectrum and thermal properties from given force constants (9 atoms): 21 s on 1 vCPU (Intel Xeon).", "phonopy, phonon density of states from given force constants (9 atoms): 8 s on 1 vCPU (Intel Xeon).", "phonopy, phonon dispersion from given force constants (9 atoms): 1 s on 1 vCPU (Intel Xeon).", "Together these used 44 vCPU-hours."]}}